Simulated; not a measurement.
{"material": "amorphous SiO₂/largely crystalline HfO₂ with an oxide layer of Ho, at 3.6×10¹⁴ cations/cm²", "family": "thinner and thicker dipole layers between amorphous silica and largely crystalline hafnia", "design": {"dopant": "Ho", "codopant": null, "share": 50, "cations": 4}, "added_cations_1e14_per_cm2": {"Ho": 3.63}, "method": "Learned potentials made this structure. NEP89 quenched the two films, and PET-MAD relaxed them, and then, with every mass set to 25 u, melted the middle of the stack at 5000 K, held it at 3200 K for 4.5 ps, cooled it to 1400 K in 9 ps and then to 100 K, and relaxed it. r²SCAN in our DFT code at 500 eV (PAW, Γ point, dipole correction) then relaxed it for up to 12 steps, towards 0.12 eV/Å. Atoms tagged 0 stayed where the potentials put them, and those tagged 2 moved as one body. The undoped stacks' and crystalline oxides' values were calculated beforehand in our DFT code, with the same PAW files. A threshold shift is the vacuum step of a blank, which is the same stack with a layer of HfO₂, less this stack's. The learned potential is poor for open 4f shells, so it melted Y in place of Ho, and only the DFT relaxation tells the two apart. There Ho is trivalent, with its 4f electrons held in the core, so their levels are left out of the gap. The blank's layer has as many cations as this one. What HSE06 adds to the blank is taken from a blank with eight. No cell was tested for whether bonds still join the silica to the hafnia.", "check_against_measurements": "At this dose the method failed its check. With La, Al and Y, mean shifts from the blank were 0.165 V off, where predicting no shift gives 0.166, though the three came out in the measured order. From the stack with no layer, which wasn't the check's zero, they were 0.05 V off. The measured values were interpolated or scaled from other doses, and the other elements and quantities are unchecked at this one. No measured shift was compared for Ho.", "limits": "There is no silicon channel, gate metal or fixed charge, and the layer was put at the interface by hand. The potentials have no explicit long-range electrostatics. PET-MAD's energies favour large dipoles more than r²SCAN's do, so it probably exaggerates differences between layers. The slab's free faces can set its gap. The melt's height is fixed by an assumed volume for each oxide, which the added thickness mostly repeats.", "note": "This is one small glass. Its step scatters from glass to glass by 0.6 to 1.2 V, depending on the layer, so only the mean of many is a prediction. A state's shares are as our DFT code divides it among the atoms, and another division would give other shares.", "caution": "Some of these results are doubtful; see the notes after them.", "zero_of_the_shifts": "The blank only adds HfO₂ to HfO₂, which should shift nothing, yet its vacuum step lies 0.21 ± 0.05 V from that of the stack with no layer, for an unknown cause. So the zero of these shifts is unsure by about that much, and those from the blank were mostly more negative than the measured ones. This layer's mean shift is negative from the blank and positive from the stack with no layer, so the calculation doesn't show which way it moves a threshold.", "threshold_shift_of_all_cells_V": {"mean": -0.063, "standard_error": 0.062, "cells": 128, "mean_from_the_stack_with_no_layer": 0.15}, "r2SCAN": {"vacuum_step_hafnia_less_silica_eV": -2.019, "slab_gap_eV": 4.072, "highest_filled_state_shares": {"Si": 0.03, "O": 0.95, "Hf": 0.01, "Ho": 0.01}, "lowest_empty_state_shares": {"Si": 0.0, "O": 0.4, "Hf": 0.6, "Ho": 0.0}, "threshold_shift_V": -0.145, "largest_force_left_eV_per_angstrom": 0.078, "dopants": {"Ho": {"effective_coordination_number": 5.16, "oxygen_bond_angstrom": 2.228, "share_of_its_oxygens_on_Si": 0.32, "share_of_its_oxygens_on_Hf": 0.89}}, "Si_O_Si_bridges": 42, "oxygens_on_one_Si": 12, "O_O_bonds": 0}, "structure_from_the_learned_potentials": {"cell_angstrom": [10.5, 10.5, 28.0], "elements": "Si Si O O Si O Si O O O O O Si O O O Si O O O O Si O O Si O O O O O Si O O O O O O Si O O Si O O O Si O O O O O O Si O Si O O O Si O Si Si O Si Si Si Si Si O Si O Si O O O O Hf O Hf O O Hf O O Hf Hf Hf O Hf Hf O Hf O O O O O O O O Hf Hf O O O Hf Hf O Hf O O O O O Hf O O Hf Hf O O O Hf O O O O O Hf O O O Hf Hf O O O O Hf Hf Hf O O O O Ho Ho O O O O Ho O Ho O", "tags": "1110110010101001010011110011100110001110111001110010000001111010000001102221222211111211211112222121222122122211211222111121112111222122112121211111111111", "positions_angstrom": [[9.488, 9.041, 13.825], [1.214, 3.953, 13.29], [9.656, 7.854, 10.059], [8.092, 8.083, 7.905], [0.21, 2.92, 9.218], [6.615, 1.405, 14.468], [3.524, 4.917, 7.931], [3.116, 3.634, 6.986], [1.44, 9.37, 10.185], [4.098, 6.416, 5.439], [4.078, 3.213, 11.472], [0.769, 2.7, 6.01], [0.421, 8.34, 11.015], [2.774, 8.664, 6.409], [2.64, 6.227, 7.572], [7.718, 1.139, 9.68], [5.498, 5.743, 6.071], [10.411, 4.407, 9.879], [1.29, 6.825, 5.483], [4.812, 10.078, 6.003], [5.82, 7.721, 12.109], [3.279, 4.575, 11.104], [1.852, 4.354, 11.843], [3.399, 0.637, 10.794], [6.309, 0.128, 6.197], [5.06, 5.32, 7.578], [7.322, 6.428, 13.926], [1.179, 2.396, 13.565], [3.228, 4.616, 9.485], [6.863, 2.955, 7.64], [2.055, 2.389, 6.966], [5.226, 2.044, 9.467], [3.946, 5.963, 11.629], [10.346, 6.828, 7.824], [1.585, 2.335, 8.524], [8.13, 5.674, 8.918], [3.864, 8.492, 10.562], [6.816, 1.838, 12.936], [5.677, 1.233, 11.963], [6.619, 6.899, 6.015], [8.611, 1.93, 10.731], [10.186, 1.857, 10.343], [8.622, 5.66, 11.53], [3.594, 10.123, 8.438], [2.75, 7.057, 6.178], [2.051, 4.871, 14.376], [8.051, 3.441, 10.481], [10.459, 9.127, 12.483], [6.418, 1.572, 5.438], [9.166, 7.465, 5.583], [8.292, 1.517, 12.268], [3.431, 10.082, 6.832], [10.021, 4.987, 6.073], [7.791, 7.989, 6.298], [2.642, 0.963, 6.468], [6.151, 4.342, 5.464], [6.517, 0.387, 7.782], [4.218, 7.567, 11.848], [8.002, 8.866, 13.239], [3.034, 9.766, 9.968], [4.556, 1.773, 10.922], [9.66, 3.036, 7.993], [8.829, 4.829, 10.189], [9.029, 7.041, 8.744], [10.364, 6.546, 6.213], [6.956, 3.012, 6.007], [6.589, 1.735, 8.668], [8.534, 3.008, 5.611], [9.867, 3.431, 6.418], [10.261, 4.689, 13.48], [6.75, 7.856, 13.436], [7.341, 9.453, 5.745], [5.984, 7.343, 22.556], [8.376, 9.092, 20.549], [3.176, 0.342, 22.503], [4.014, 8.611, 15.165], [5.655, 2.093, 20.745], [9.793, 0.339, 21.034], [5.983, 0.343, 22.556], [3.127, 9.094, 20.546], [8.24, 4.841, 13.322], [1.198, 7.089, 11.627], [7.513, 0.504, 18.161], [0.93, 1.922, 18.395], [9.503, 7.372, 16.927], [7.128, 9.092, 22.133], [5.469, 5.092, 16.56], [3.477, 4.968, 15.925], [4.542, 7.343, 21.029], [4.869, 9.292, 16.941], [6.241, 9.199, 18.333], [9.987, 7.731, 14.744], [8.104, 6.038, 17.366], [5.655, 5.592, 20.744], [3.126, 2.094, 20.547], [0.734, 0.339, 22.559], [3.126, 5.596, 20.547], [2.065, 2.114, 16.77], [8.424, 3.843, 22.508], [6.356, 5.418, 18.307], [1.879, 5.59, 22.134], [5.983, 3.844, 22.558], [0.404, 9.091, 20.746], [3.068, 6.942, 15.575], [7.129, 5.592, 22.134], [1.879, 2.09, 22.134], [0.204, 9.168, 17.049], [7.128, 2.091, 22.134], [0.734, 3.84, 22.562], [3.174, 3.842, 22.502], [7.645, 3.67, 18.264], [5.744, 7.307, 18.845], [8.376, 2.094, 20.55], [6.124, 3.2, 15.326], [2.33, 7.445, 18.48], [3.176, 7.343, 22.505], [9.792, 7.34, 21.034], [4.543, 3.843, 21.03], [2.714, 4.652, 17.69], [4.267, 3.492, 14.861], [7.967, 8.77, 17.15], [1.381, 5.701, 18.621], [0.404, 5.59, 20.747], [5.62, 2.121, 16.945], [8.031, 3.994, 15.24], [0.293, 5.789, 16.88], [0.403, 2.091, 20.749], [6.461, 2.167, 18.761], [5.2, 3.832, 19.041], [10.129, 0.339, 18.912], [0.736, 7.34, 22.559], [1.88, 9.089, 22.133], [9.792, 3.84, 21.035], [9.631, 10.316, 14.868], [8.425, 7.343, 22.509], [8.425, 0.341, 22.507], [10.028, 1.85, 16.808], [1.273, 9.03, 18.782], [4.543, 0.344, 21.031], [9.113, 0.008, 17.074], [5.654, 9.093, 20.743], [2.893, 10.271, 15.311], [8.376, 5.594, 20.549], [6.722, 3.486, 13.075], [1.091, 1.022, 15.079], [3.836, 0.817, 17.109], [2.209, 0.274, 18.558], [10.218, 7.389, 18.919], [5.85, 8.479, 14.597], [0.176, 3.809, 18.865], [1.396, 6.888, 13.722], [5.094, 0.391, 18.987], [9.296, 4.112, 16.958], [3.389, 8.059, 13.188]]}, "structure_after_r2SCAN": {"cell_angstrom": [10.5, 10.5, 28.0], "elements": "Si Si O O Si O Si O O O O O Si O O O Si O O O O Si O O Si O O O O O Si O O O O O O Si O O Si O O O Si O O O O O O Si O Si O O O Si O Si Si O Si Si Si Si Si O Si O Si O O O O Hf O Hf O O Hf O O Hf Hf Hf O Hf Hf O Hf O O O O O O O O Hf Hf O O O Hf Hf O Hf O O O O O Hf O O Hf Hf O O O Hf O O O O O Hf O O O Hf Hf O O O O Hf Hf Hf O O O O Ho Ho O O O O Ho O Ho O", "tags": "1110110010101001010011110011100110001110111001110010000001111010000001102221222211111211211112222121222122122211211222111121112111222122112121211111111111", "positions_angstrom": [[9.544, 8.886, 13.632], [1.196, 3.761, 13.153], [9.658, 7.89, 10.009], [8.092, 8.083, 7.905], [0.231, 2.937, 9.198], [6.706, 1.238, 14.439], [3.524, 4.917, 7.931], [3.116, 3.634, 6.986], [1.468, 9.318, 10.089], [4.098, 6.416, 5.439], [4.081, 3.074, 11.473], [0.769, 2.7, 6.01], [0.466, 8.291, 10.916], [2.774, 8.664, 6.409], [2.64, 6.227, 7.572], [7.783, 1.332, 9.661], [5.498, 5.743, 6.071], [10.468, 4.442, 9.817], [1.29, 6.825, 5.483], [4.812, 10.078, 6.003], [5.866, 7.614, 11.884], [3.325, 4.448, 11.067], [1.875, 4.283, 11.764], [3.423, 0.497, 10.824], [6.309, 0.128, 6.197], [5.06, 5.32, 7.578], [7.258, 6.194, 13.692], [1.17, 2.194, 13.336], [3.258, 4.538, 9.462], [6.863, 2.955, 7.64], [2.055, 2.389, 6.966], [5.228, 1.973, 9.482], [4.002, 5.827, 11.591], [10.346, 6.828, 7.824], [1.585, 2.335, 8.524], [8.13, 5.674, 8.918], [3.87, 8.344, 10.393], [6.847, 1.627, 12.899], [5.706, 1.031, 11.925], [6.619, 6.899, 6.015], [8.698, 1.948, 10.794], [10.248, 1.891, 10.356], [8.758, 5.847, 11.474], [3.594, 10.123, 8.438], [2.75, 7.057, 6.178], [1.995, 4.631, 14.297], [8.255, 3.544, 10.851], [10.54, 9.101, 12.349], [6.418, 1.572, 5.438], [9.166, 7.465, 5.583], [8.341, 1.35, 12.247], [3.431, 10.082, 6.832], [10.021, 4.987, 6.073], [7.791, 7.989, 6.298], [2.642, 0.963, 6.468], [6.151, 4.342, 5.464], [6.517, 0.387, 7.782], [4.261, 7.445, 11.683], [8.08, 8.64, 13.032], [3.056, 9.678, 9.924], [4.573, 1.637, 10.93], [9.66, 3.036, 7.993], [8.932, 4.914, 10.2], [9.029, 7.041, 8.744], [10.364, 6.546, 6.213], [6.956, 3.012, 6.007], [6.589, 1.735, 8.668], [8.534, 3.008, 5.611], [9.867, 3.431, 6.418], [10.247, 4.486, 13.279], [6.798, 7.663, 13.216], [7.341, 9.453, 5.745], [6.15, 7.206, 22.276], [8.542, 8.955, 20.269], [3.342, 0.205, 22.224], [4.071, 8.431, 14.94], [5.821, 1.956, 20.465], [9.959, 0.202, 20.754], [6.149, 0.206, 22.276], [3.293, 8.957, 20.267], [8.228, 4.638, 13.031], [1.224, 7.011, 11.48], [7.592, 0.372, 17.868], [1.037, 1.8, 18.094], [9.61, 7.23, 16.67], [7.294, 8.955, 21.854], [5.539, 4.972, 16.331], [3.523, 4.781, 15.707], [4.708, 7.206, 20.75], [4.944, 9.122, 16.7], [6.34, 9.061, 18.056], [10.091, 7.57, 14.512], [8.236, 5.878, 17.121], [5.821, 5.455, 20.464], [3.292, 1.957, 20.267], [0.9, 0.202, 22.28], [3.292, 5.459, 20.267], [2.162, 1.929, 16.461], [8.59, 3.706, 22.228], [6.481, 5.285, 18.04], [2.046, 5.453, 21.854], [6.149, 3.707, 22.278], [0.57, 8.954, 20.466], [3.132, 6.741, 15.315], [7.295, 5.455, 21.855], [2.045, 1.953, 21.854], [0.311, 9.03, 16.774], [7.294, 1.954, 21.855], [0.9, 3.704, 22.282], [3.341, 3.705, 22.222], [7.721, 3.48, 17.855], [5.866, 7.169, 18.586], [8.542, 1.957, 20.27], [6.196, 3.131, 15.17], [2.433, 7.299, 18.204], [3.342, 7.206, 22.226], [9.958, 7.203, 20.755], [4.709, 3.706, 20.75], [2.775, 4.435, 17.483], [4.36, 3.385, 14.608], [8.076, 8.617, 16.919], [1.47, 5.56, 18.354], [0.57, 5.453, 20.468], [5.585, 1.998, 16.723], [8.116, 3.898, 14.976], [0.401, 5.651, 16.61], [0.569, 1.954, 20.469], [6.527, 2.021, 18.458], [5.337, 3.714, 18.778], [10.247, 0.206, 18.633], [0.902, 7.203, 22.279], [2.046, 8.952, 21.853], [9.958, 3.703, 20.755], [9.652, 10.157, 14.674], [8.591, 7.206, 22.229], [8.591, 0.204, 22.227], [10.137, 1.71, 16.521], [1.387, 8.899, 18.489], [4.709, 0.207, 20.751], [9.198, -0.124, 16.816], [5.82, 8.956, 20.464], [2.95, 10.082, 15.087], [8.542, 5.458, 20.269], [6.68, 3.271, 12.971], [1.159, 0.808, 14.833], [3.91, 0.626, 16.84], [2.315, 0.152, 18.31], [10.342, 7.258, 18.651], [5.908, 8.324, 14.369], [0.246, 3.671, 18.59], [1.47, 6.664, 13.528], [5.194, 0.246, 18.711], [9.412, 3.969, 16.637], [3.417, 7.948, 12.998]]}, "notes_on_the_results": {"known_limit": "Where our DFT code holds a lanthanide's 4f shell in the core, it uses pslibrary's PAW files with an added f projector. That projector was set by agreement with VASP, so a repeat in VASP isn't wholly independent. "}, "run_times": ["melt and quench of 2 cells with the learned potential PET-MAD, 64 runs (154 atoms): 1,901 to 5,498 s each on 4 vCPUs (AMD EPYC, Intel Xeon).", "r²SCAN relaxation in our DFT code, 128 runs (154 atoms): 103 to 530 s each on 16 vCPUs (AMD EPYC, Intel Xeon).", "HSE06 single point in our DFT code, 4 runs (154 atoms): 610 to 1,066 s each on 16 vCPUs (AMD EPYC, Intel Xeon)."]}